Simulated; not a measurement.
{"property": "formation energy and charge levels of a defect in a 2D semiconductor or insulator", "host": "monolayer SnS₂ (1T)", "formula": "SnS2", "defect": "Na on a site of Sn beside an adatom of H", "symbol": "Na_Sn–H_ad", "series": ["Atoms on a site of Sn, beside an adatom of H, in monolayer SnS₂, with what is put in changing", "Monolayers with Na on the site of a cation beside H as an adatom, with the host changing"], "method": "Plane-wave PAW DFT in our DFT code, on a free-standing monolayer that repeats only in its plane, with no symmetry and no vibrations. r²SCAN+rVV10 made 107 rough relaxations in a cell of 36 sites at one k-point, from different sites, remade bonds, random moves and net spins, and from the lowest neutral shapes among 120 relaxations in a learned potential. The search had no starts from the learned potential PET-MAD. In 3,051 other cases its starts gave a neutral form over 0.1 eV (4% of a typical gap) below the other first starts' in 1.0%, and such a form of another defect in 2.4%. That test covered only neutral states. r²SCAN+rVV10 relaxed the lowest few at each charge in the main cell of 108 sites at Γ, and HSE06, which has no dispersion here, relaxed the lowest few of those, and each charge's shape at the next. r²SCAN+rVV10 also tried HSE06's lowest. rev-vdW-DF2 relaxed only r²SCAN+rVV10's lowest, or failing that HSE06's. Each of these three functionals has its own lattice, which is held. Forces were brought under 0.025 eV/Å. The charges from −2 to +2 were tried. The screened hybrid is a single point on HSE06's structure. It is r²SCAN with a share of exact exchange that follows the sheet's calculated screening, from 13% at short range to 100% at long range. Spin–orbit coupling is only in the values that name it, which are single points with any moment along the normal. Each listed charge's lowest state in the main cell was tested by our DFT code's search for lower electronic states. A charged cell is corrected to a lone defect by our own form of the dielectric-slab correction (after Komsa and others, Phys. Rev. X 4, 031044), with r²SCAN+rVV10's static polarisabilities and the far atoms' potentials.", "lab_check_and_known_error": "This kind missed its lab check for levels, sites and ionisation energies, and passed it for the type of doping. The levels were measured by tunnelling in Mo and W dichalcogenides on substrates, while these sheets are free, and are themselves uncertain by 0.1 to 0.35 eV. With spin–orbit shifts added, HSE06's one-electron levels missed 21 measured depths by 0.30 eV on average (14% of the gap, against a mark of 10%), mostly by being shallower, and ordered 87% of clearly different pairs rightly. Its charge transition levels missed 12 by 0.29 eV (15%), the screened hybrid's by 0.27 (14%), and both ordered only 55% rightly. HSE06 had the measured type of doping in 24 of 26 cases, and the site, shape or spin in 10 of 14, some of them measured on thicker crystals, and two hosts' ionisation energies missed by 3% on average. Before doubtful measurements were set aside those were 25 of 29, 10 of 15 and, for three hosts, 6%. No formation energy was checked against a measurement. In r²SCAN+rVV10, and mostly in Mo and W dichalcogenides, a cell about twice as large moved formation energies and levels by 0.02 eV on average (under 1% of the mean energy or gap), though a shallow carrier's can move by 0.2. In that functional VASP repeated 49 formation energies to 0.02 eV on average (0.7% of their mean size), and 99 levels to under 0.01 eV (0.3% of the gap). In 59 cases from across this kind, a search with three times the starts found an HSE06 state that was over 0.1 eV lower (4% of a typical gap) at 10 of 195 charges, by up to 0.85 eV, though at none in a Mo or W dichalcogenide.", "definitions": "A defect counts as named while its guests stay near their sites and no other atom leaves its own by most of a bond. Other defects of the same atoms, such as swaps, weren't searched in full. Charge transition levels are thermodynamic, between the lowest shapes and spins found at each charge, and include the weakly screened energy of charging a sheet in vacuum. Of the band gaps, only the screened hybrid's and G₀W₀'s have that energy too, so a level just beyond another method's edge (a negative depth) can be inside a free sheet's gap. The screened hybrid's depths can be a few tenths of an eV too large, as its gap is mostly wider than G₀W₀'s and lacks spin–orbit coupling. A substrate or a dielectric would narrow the gap, and make donors and acceptors shallower. A carrier spreads over the cell if its mean weight on the outer half of the atoms is over 60% of that on all. A charge that is only such a carrier isn't counted, and a method that doesn't hold a charge has no value for its levels. A defect that is positive at mid-gap acts as a donor, and one that is negative as an acceptor, while a neutral one may still be a deep trap. There two charges are given where a level lies within 0.1 eV, and a neutral defect's spread carrier counts as given up. The screening length is 2π times the in-plane polarisability. One-electron levels are Kohn–Sham eigenvalues above that method's valence band, aligned by the far atoms with no charge correction. They're among the ten bands on either side of the last filled one, less those that spread over the cell. Without spin or spin–orbit coupling each holds two electrons. HSE06's solid reservoirs have r²SCAN+rVV10's cells, which are scaled to its own minimum unless they hold layers, chains or molecules. In a limit that is rich in one of the host's elements, the monolayer sets the other's, and no further compound is considered. A method in which the monolayer is unstable against its elements has no such limits. Heights count from the bent sheet, and nearest atoms are in Å from the defect's middle, with z along the normal. Moments are Hirshfeld's. A small v is a vacancy.", "notes": ["In HSE06 and r²SCAN+rVV10 neutral Na_Sn–H_ad is metastable, since the same atoms are lower as another defect, which is described at the end. No barrier between them was calculated, and no other neutral value is of that form.", "Na_Sn–H_ad(0) is counted, in r²SCAN+rVV10 and the runs that start from it, with another shape. There: One Na lies 0.79 Å along the normal and 0.18 Å sideways from a site of Sn, with 6 S at 2.62 (×3), 2.81 (×2) and 3.22 Å and 2 Sn at 3.61 Å. One H lies 0.86 Å beyond the sheet's outer plane of atoms, leaning from its nearest atom, with 1 S at 1.35 Å. Of the host's atoms, these have drawn together: S–S from 3.66 to 2.09 Å. Of the host's atoms, these have drawn apart: S–Sn from 2.57 to 3.52 Å (×2). The sheet bends by 0.2 Å across the cell. The Na and the H are 4.57 Å apart.", "At the charge +2 the atoms ended in HSE06 as another defect than when neutral, or didn't settle, so the levels and the stable charges leave it out.", "At the charge +1 the atoms ended as another defect than HSE06's, or didn't settle, in rev-vdW-DF2, so those values are left out."], "host_values": {"lattice_constants_Å": {"HSE06": [3.66], "r²SCAN+rVV10": [3.655], "rev-vdW-DF2": [3.683]}, "bonds_in_HSE06_Å": {"Sn–S": [2.56]}, "band_gap_eV": {"HSE06": 2.52, "screened hybrid": 3.58, "r²SCAN+rVV10": 1.95, "rev-vdW-DF2": 1.48, "r²SCAN+rVV10 with spin–orbit coupling": 1.96, "G₀W₀ from r²SCAN, on HSE06's structure": 3.38}, "valence_band_from_the_vacuum_eV": {"HSE06": -7.44, "screened hybrid": -8.03, "r²SCAN+rVV10": -7.11, "rev-vdW-DF2": -6.95, "r²SCAN+rVV10 with spin–orbit coupling": -7.11}, "static_screening_length_in_r²SCAN+rVV10_Å": 46.2, "carriers_trapped_by_the_perfect_sheet": {"about": "In the same cells and methods, the sheet with no defect was searched for a pair of holes or of electrons that traps itself, from joined atoms and broken bonds, and in HSE06 for a single carrier, from a few distortions. A positive depth means that they are lower trapped than in the band, and a negative one that the state is metastable. No barrier to trapping was calculated, and none of this was checked against a measurement.", "states": [{"carriers": "two holes", "structure_in_HSE06": "Of the host's atoms, these have drawn together: S–S from 3.66 to 2.11 Å. Of the host's atoms, these have drawn apart: S–Sn from 2.56 to 3.73 Å and S–Sn from 2.56 to 3.74 Å. The sheet bends by 0.2 Å across the cell.", "transition": "(+2/0)", "above_the_valence_band_eV": {"HSE06": 0.08, "screened hybrid": 0.51, "r²SCAN+rVV10": -0.37}}]}, "formation_energy_eV_per_formula_unit": {"HSE06": -1.36, "r²SCAN+rVV10": -1.38, "rev-vdW-DF2": -1.11}}, "formation_energy_when_neutral_eV": {"caution": "Some of these results are doubtful; see the notes after them.", "from bcc Na, H₂ gas and α-Sn": {"HSE06": 1.14, "r²SCAN+rVV10": 1.3, "rev-vdW-DF2": 1.0}, "on the two limits": "They are lower bounds, since a guest's own compounds with the host's elements may form first, which can raise them by several eV.", "Sn-rich, with Na from bcc Na and H from H₂ gas": {"HSE06": 1.14, "r²SCAN+rVV10": 1.3, "rev-vdW-DF2": 1.0}, "S-rich, with Na from bcc Na and H from H₂ gas": {"HSE06": -0.22, "r²SCAN+rVV10": -0.08, "rev-vdW-DF2": -0.11}, "notes_on_the_results": {"caution": ["At the charge 0, r²SCAN+rVV10 has another shape or spin than HSE06, and rev-vdW-DF2 starts from that. At the charge 0 the same atoms were 0.1 eV lower as another defect, in HSE06, which isn't counted."]}}, "energy_to_part_it_into_its_two_neutral_defects_eV": {"HSE06": 1.83, "r²SCAN+rVV10": 1.76, "rev-vdW-DF2": 1.45}, "charge_with_the_Fermi_level_at_mid_gap": {"HSE06": "0", "screened hybrid": "0", "r²SCAN+rVV10": "0"}, "charges_stable_within_the_gap": {"HSE06": [1, 0, -2], "screened hybrid": [1, 0, -2]}, "charge_transition_levels": [{"transition": "(+1/0)", "caution": "Some of these results are doubtful; see the notes after them.", "from_the_vacuum_eV": {"HSE06": -6.59, "screened hybrid": -6.64, "r²SCAN+rVV10": -6.62, "r²SCAN+rVV10 with spin–orbit coupling": -6.62}, "above_the_valence_band_eV": {"HSE06": 0.85, "screened hybrid": 1.38, "r²SCAN+rVV10": 0.5, "r²SCAN+rVV10 with spin–orbit coupling": 0.49}, "below_the_conduction_band_eV": {"HSE06": 1.67, "screened hybrid": 2.2, "r²SCAN+rVV10": 1.46, "r²SCAN+rVV10 with spin–orbit coupling": 1.46}, "notes_on_the_results": {"caution": ["At the charge 0, r²SCAN+rVV10 has another shape or spin than HSE06, and rev-vdW-DF2 starts from that. At the charge +1 the same atoms were 0.3 eV lower as another defect, in HSE06, which isn't counted. At the charge 0 the same atoms were 0.1 eV lower as another defect, in HSE06, which isn't counted."]}}, {"transition": "(0/-1)", "caution": "Some of these results are doubtful; see the notes after them.", "from_the_vacuum_eV": {"HSE06": -5.2, "screened hybrid": -5.44, "r²SCAN+rVV10": -5.56, "rev-vdW-DF2": -5.5, "r²SCAN+rVV10 with spin–orbit coupling": -5.56}, "above_the_valence_band_eV": {"HSE06": 2.25, "screened hybrid": 2.59, "r²SCAN+rVV10": 1.55, "rev-vdW-DF2": 1.45, "r²SCAN+rVV10 with spin–orbit coupling": 1.55}, "below_the_conduction_band_eV": {"HSE06": 0.28, "screened hybrid": 0.99, "r²SCAN+rVV10": 0.4, "rev-vdW-DF2": 0.03, "r²SCAN+rVV10 with spin–orbit coupling": 0.41}, "notes_on_the_results": {"caution": ["At the charge 0, r²SCAN+rVV10 has another shape or spin than HSE06, and rev-vdW-DF2 starts from that. At the charge 0 the same atoms were 0.1 eV lower as another defect, in HSE06, which isn't counted. In HSE06 the charge -1 is never the lowest (negative U)."]}}, {"transition": "(-1/-2)", "from_the_vacuum_eV": {"HSE06": -5.79, "screened hybrid": -5.84, "r²SCAN+rVV10": -5.62, "rev-vdW-DF2": -5.53, "r²SCAN+rVV10 with spin–orbit coupling": -5.62}, "above_the_valence_band_eV": {"HSE06": 1.66, "screened hybrid": 2.19, "r²SCAN+rVV10": 1.5, "rev-vdW-DF2": 1.42, "r²SCAN+rVV10 with spin–orbit coupling": 1.5}, "below_the_conduction_band_eV": {"HSE06": 0.87, "screened hybrid": 1.39, "r²SCAN+rVV10": 0.46, "rev-vdW-DF2": 0.07, "r²SCAN+rVV10 with spin–orbit coupling": 0.46}, "notes_on_the_results": {"caution": ["In HSE06 the charge -1 is never the lowest (negative U)."]}}, {"transition": "(0/-2)", "caution": "Some of these results are doubtful; see the notes after them.", "from_the_vacuum_eV": {"HSE06": -5.49, "screened hybrid": -5.64, "r²SCAN+rVV10": -5.59, "rev-vdW-DF2": -5.51, "r²SCAN+rVV10 with spin–orbit coupling": -5.59}, "above_the_valence_band_eV": {"HSE06": 1.95, "screened hybrid": 2.39, "r²SCAN+rVV10": 1.52, "rev-vdW-DF2": 1.43, "r²SCAN+rVV10 with spin–orbit coupling": 1.52}, "below_the_conduction_band_eV": {"HSE06": 0.57, "screened hybrid": 1.19, "r²SCAN+rVV10": 0.43, "rev-vdW-DF2": 0.05, "r²SCAN+rVV10 with spin–orbit coupling": 0.43}, "notes_on_the_results": {"caution": ["At the charge 0, r²SCAN+rVV10 has another shape or spin than HSE06, and rev-vdW-DF2 starts from that. At the charge 0 the same atoms were 0.1 eV lower as another defect, in HSE06, which isn't counted."]}}], "agreement_of_the_methods": "HSE06, r²SCAN+rVV10 and rev-vdW-DF2 agree on the sign of the formation energy from the elements, and span 0.30 eV, or 23% of the largest. HSE06, screened hybrid and r²SCAN+rVV10 agree on its charge at mid-gap. From the vacuum, the 3 functionals' (+1/0) levels span 0.05 eV, or 2% of HSE06's gap. From the vacuum, the 4 functionals' (0/-1) levels span 0.36 eV, or 14% of HSE06's gap. From the vacuum, the 4 functionals' (-1/-2) levels span 0.31 eV, or 12% of HSE06's gap. From the vacuum, the 4 functionals' (0/-2) levels span 0.15 eV, or 6% of HSE06's gap.", "states": [{"charge": 1, "method": "HSE06", "net_spin_μB": 1, "structure": "One S lies 0.55 Å outwards and 0.95 Å sideways from a site of S, with 1 S at 1.96 Å, 1 Sn at 2.82 Å and 1 Na at 2.89 Å. From it, that site's other neighbours are 1 Sn at 4.04 Å. One S lies 0.55 Å outwards and 0.93 Å sideways from a site of S, with 1 S at 1.96 Å, 1 Sn at 2.81 Å and 1 Na at 2.90 Å. From it, that site's other neighbours are 1 Sn at 4.02 Å. One Na lies 0.33 Å along the normal and 0.10 Å sideways from a site of Sn, with 6 S at 2.62 (×3) and 2.90 (×3) Å. One H lies 1.02 Å beyond the sheet's outer plane of atoms, leaning from its nearest atom, with 1 S at 1.34 Å. The sheet bends by 0.2 Å across the cell. The Na and the H are 4.23 Å apart.", "largest_moments_μB": ["S 0.45", "S 0.45"], "Bader_charges_e": ["S -0.23", "S -0.24", "Na +0.84", "H +0.06"], "one_electron_levels_in_the_gap_eV": {"HSE06": ["0.09: up, filled, 93% on S, 7% on Sn", "0.16: down, filled, 92% on S, 7% on Sn", "1.71: down, empty, 93% on S"], "r²SCAN+rVV10 with spin–orbit coupling": ["0.08: filled", "0.14: filled", "0.93: empty"]}, "charge_correction_eV": 0.63, "nearest_atoms": ["S 0.79 1.58 1.90", "S 1.77 -0.12 1.89", "Na 0.10 0.06 -0.47", "H -2.66 -1.53 2.31", "S -1.88 -1.08 1.32", "S 2.15 1.25 -1.57", "S -0.01 -2.28 -1.63", "S -1.99 1.14 -1.64", "Sn 3.77 0.19 -0.06", "Sn 2.05 3.17 -0.06", "Sn 1.77 -3.41 -0.41", "Sn -2.07 3.24 -0.42", "S -5.46 -1.03 1.31", "S -3.63 -4.21 1.31", "Sn -3.72 0.04 -0.23", "Sn -1.83 -3.24 -0.23", "S 3.94 2.28 1.44", "S 3.60 -2.01 -1.42", "S 0.05 4.13 -1.42", "S 3.52 -4.16 1.32", "S -1.85 5.13 1.32", "S 1.84 5.21 1.43", "S 5.43 -1.00 1.43", "S -3.63 2.14 1.27", "S 0.03 -4.21 1.27"]}, {"charge": 0, "method": "HSE06", "net_spin_μB": 0, "structure": "One S lies 0.54 Å beyond the sheet's outer plane of atoms, with 1 S at 2.03 Å and 1 Sn at 2.47 Å. One Na lies 0.81 Å along the normal and 0.21 Å sideways from a site of Sn, with 4 S at 2.66 (×2), 2.84 and 2.91 Å and 1 Sn at 3.55 Å. From it, that site's other neighbours are 1 S at 3.51 Å. One H lies 1.44 Å along the normal and 1.03 Å sideways from a site of Sn, with 1 S at 1.35 Å. A site of S is empty, and around it Sn–Sn is 4.05 Å, against 3.66 Å in the perfect sheet. The two sites are 2.56 Å apart. Of the host's atoms, these have drawn apart: S–Sn from 2.56 to 3.32 Å. The sheet bends by 0.2 Å across the cell. The Na and the H are 2.55 Å apart.", "Bader_charges_e": ["S -0.38", "Na +0.85", "H +0.02"], "one_electron_levels_in_the_gap_eV": {"HSE06": ["0.26 (×2): filled, 92% on S, 6% on Sn"], "r²SCAN+rVV10 with spin–orbit coupling": ["0.30 (×2): filled", "0.35 (×2): filled", "0.78 (×2): filled"]}, "nearest_atoms": ["S -0.81 -2.46 -2.05", "Na 0.27 1.04 -0.92", "H 0.25 2.28 1.31", "S 0.29 3.62 1.45", "S -1.32 -4.41 -1.76", "S 2.02 0.17 1.14", "S -1.52 0.35 1.27", "Sn -1.70 -1.71 0.14", "S 2.36 2.44 -1.76", "S -1.84 2.47 -1.69", "Sn 2.34 -2.03 0.23", "Sn -1.60 4.41 -0.20", "Sn 2.16 4.38 -0.25", "S -3.54 -0.76 -1.49", "S 2.21 -4.00 -1.36", "S 0.24 -2.96 1.35", "Sn 0.37 -5.15 0.03", "Sn 3.89 1.24 -0.19", "S 3.95 -0.99 -1.49", "Sn -3.41 1.36 -0.11", "S -3.38 3.42 1.40", "S 3.92 3.35 1.31"], "next_states_found": [{"higher_by_eV": {"HSE06": 0.01}, "net_spin_μB": 0, "structure": "One Na lies 0.81 Å along the normal and 0.21 Å sideways from a site of Sn, with 5 S at 2.63 (×3) and 2.84 (×2) Å and 2 Sn at 3.60 Å. From it, that site's other neighbours are 1 S at 3.27 Å. One H lies 0.87 Å beyond the sheet's outer plane of atoms, leaning from its nearest atom, with 1 S at 1.34 Å. Of the host's atoms, these have drawn together: S–S from 3.66 to 2.08 Å. Of the host's atoms, these have drawn apart: S–Sn from 2.56 to 3.59 Å and S–Sn from 2.56 to 3.60 Å. The sheet bends by 0.2 Å across the cell. The Na and the H are 4.61 Å apart."}, {"higher_by_eV": {"HSE06": 0.04}, "net_spin_μB": 0, "structure": "One Na lies 0.97 Å along the normal and 0.24 Å sideways from a site of Sn, with 5 S at 2.60, 2.62 (×2) and 2.90 (×2) Å and 2 Sn at 3.62 Å. From it, that site's other neighbours are 1 S at 3.66 Å. One H lies 1.35 Å along the normal and 1.05 Å sideways from a site of Sn, with 1 S at 1.35 Å. Of the host's atoms, these have drawn together: S–S from 3.66 to 2.08 Å. Of the host's atoms, these have drawn apart: S–Sn from 2.56 to 3.57 Å and S–Sn from 2.56 to 3.58 Å. The sheet bends by 0.2 Å across the cell. The Na and the H are 2.64 Å apart."}]}, {"charge": -1, "method": "HSE06", "net_spin_μB": 1, "structure": "One Na lies 0.24 Å along the normal and 0.12 Å sideways from a site of Sn, with 6 S at 2.67 (×2), 2.68, 2.74, 2.91 and 3.00 Å and 3 Sn at 3.49, 3.52 and 3.62 Å. One H lies 0.97 Å beyond the sheet's outer plane of atoms, leaning from its nearest atom, with 1 S at 1.34 Å. The Na and the H are 4.25 Å apart.", "largest_moments_μB": ["S 0.69", "S 0.06"], "Bader_charges_e": ["Na +0.83", "H +0.04"], "one_electron_levels_in_the_gap_eV": {"HSE06": ["0.22: up, filled, 91% on S, 6% on Sn", "0.30: up, filled, 93% on S, 5% on Sn", "0.15: down, filled, 92% on S, 7% on Sn", "0.21: down, filled, 91% on S, 6% on Sn", "0.34: down, filled, 92% on S", "1.16: down, empty, 92% on S, 5% on Sn"], "r²SCAN+rVV10 with spin–orbit coupling": ["0.22 (×3): filled", "0.36: filled", "0.42: filled", "0.52: empty"]}, "charge_correction_eV": 0.59, "nearest_atoms": ["Na 1.41 0.86 -0.31", "H -1.41 -0.86 2.36", "S -0.54 -0.37 1.47", "S 1.39 2.98 1.42", "S 3.42 1.95 -1.66", "S -0.70 1.90 -1.58", "S 1.33 -1.52 -1.53", "S 3.46 -0.43 1.46", "S -4.12 -0.30 1.38", "S -2.29 -3.48 1.38", "Sn -0.45 -2.47 -0.12", "Sn -2.34 0.82 -0.14", "Sn 3.16 3.87 -0.07", "Sn -0.43 3.85 -0.03", "Sn 5.02 0.82 -0.21", "Sn 3.15 -2.44 -0.14", "S -2.34 2.84 1.44", "S 1.36 -3.51 1.40", "Sn -4.13 -2.42 -0.06"], "next_states_found": [{"higher_by_eV": {"HSE06": 0.04}, "net_spin_μB": 1, "structure": "One Na lies 0.78 Å along the normal and 0.15 Å sideways from a site of Sn, with 5 S at 2.60 (×2), 2.62, 2.86 and 3.14 Å and 2 Sn at 3.54 and 3.57 Å. From it, that site's other neighbours are 1 S at 3.49 Å. One H lies 1.49 Å along the normal and 1.03 Å sideways from a site of Sn, with 1 S at 1.35 Å. The sheet bends by 0.2 Å across the cell. The Na and the H are 2.56 Å apart."}]}, {"charge": -2, "method": "HSE06", "net_spin_μB": 0, "structure": "One Na lies 0.11 Å along the normal and 0.12 Å sideways from a site of Sn, with 6 S at 2.70, 2.73 (×2), 2.77 (×2) and 2.90 Å and 4 Sn at 3.48 (×2) and 3.58 (×2) Å. One H lies 0.91 Å beyond the sheet's outer plane of atoms, leaning from its nearest atom, with 1 S at 1.34 Å. The Na and the H are 4.25 Å apart.", "Bader_charges_e": ["Na +0.84", "H +0.03"], "one_electron_levels_in_the_gap_eV": {"HSE06": ["0.02: filled, 92% on S, 7% on Sn", "0.12 (×2): filled, 92% on S, 8% on Sn", "0.25 (×2): filled, 92% on S, 6% on Sn", "0.46: filled, 92% on S, 5% on Sn", "0.51: filled, 93% on S, 5% on Sn"], "r²SCAN+rVV10 with spin–orbit coupling": ["0.06 (×2): filled", "0.14 (×4): filled", "0.34 (×4): filled", "0.58 (×2): filled", "0.62 (×2): filled"]}, "charge_correction_eV": 2.36, "nearest_atoms": ["Na 1.50 0.87 -0.13", "H -1.50 -0.87 2.33", "S -0.56 -0.32 1.53", "S 3.47 2.00 -1.57", "S 1.37 -1.49 -1.51", "S -0.61 1.93 -1.51", "S 1.39 3.11 1.49", "S 3.39 -0.35 1.49", "S -2.26 -3.43 1.38", "S -4.10 -0.24 1.38", "Sn -0.39 -2.41 -0.11", "Sn -2.28 0.87 -0.11", "Sn 3.19 3.90 -0.02", "Sn 4.97 0.81 -0.02", "Sn -0.39 3.91 -0.01", "Sn 3.19 -2.29 -0.01", "Sn -4.09 -2.36 -0.07", "S -2.27 -1.31 -1.49", "S 1.36 -3.46 1.45", "S -2.31 2.91 1.45"], "next_states_found": [{"higher_by_eV": {"HSE06": 0.03}, "net_spin_μB": 0, "structure": "One Na lies 0.46 Å along the normal and 0.11 Å sideways from a site of Sn, with 5 S at 2.65, 2.68 (×2) and 2.85 (×2) Å and 4 Sn at 3.51 (×2) and 3.62 (×2) Å. From it, that site's other neighbours are 1 S at 3.30 Å. One H lies 1.63 Å along the normal and 1.05 Å sideways from a site of Sn, with 1 S at 1.35 Å. The Na and the H are 2.39 Å apart."}]}], "lowest_neutral_shapes_of_the_search": [{"method": "r²SCAN+rVV10, roughly, in the small cell", "above_the_lowest_eV": 0.0, "net_spin_μB": 0, "structure": "One Na lies 0.73 Å along the normal and 0.29 Å sideways from a site of Sn, with 5 S at 2.63, 2.70, 2.77, 2.90 and 2.96 Å and 4 Sn at 3.52, 3.61 and 3.63 (×2) Å. From it, that site's other neighbours are 1 S at 3.51 Å. One H lies 1.43 Å along the normal and 1.05 Å sideways from a site of Sn, with 1 S at 1.36 Å. Of the host's atoms, these have drawn together: S–S from 3.66 to 2.11 Å. Of the host's atoms, these have drawn apart: S–Sn from 2.57 to 3.56 Å. The Na and the H are 2.52 Å apart."}, {"method": "r²SCAN+rVV10, roughly, in the small cell", "above_the_lowest_eV": 0.02, "net_spin_μB": 0, "structure": "One Na lies 0.67 Å along the normal and 0.15 Å sideways from a site of Sn, with 5 S at 2.60 (×3) and 2.80 (×2) Å and 2 Sn at 3.59 Å. From it, that site's other neighbours are 1 S at 3.40 Å. One H lies 1.50 Å along the normal and 1.02 Å sideways from a site of Sn, with 1 S at 1.35 Å. Of the host's atoms, these have drawn together: S–S from 3.66 to 2.09 Å. Of the host's atoms, these have drawn apart: S–Sn from 2.57 to 3.58 Å and S–Sn from 2.57 to 3.69 Å. The Na and the H are 2.46 Å apart."}, {"method": "r²SCAN+rVV10, roughly, in the small cell", "above_the_lowest_eV": 0.05, "net_spin_μB": 0, "structure": "One Na lies 0.52 Å along the normal and 0.13 Å sideways from a site of Sn, with 6 S at 2.62 (×3), 2.76 (×2) and 3.05 Å and 2 Sn at 3.58 Å. One H lies 0.89 Å beyond the sheet's outer plane of atoms, leaning from its nearest atom, with 1 S at 1.35 Å. Of the host's atoms, these have drawn together: S–S from 3.66 to 2.09 Å. Of the host's atoms, these have drawn apart: S–Sn from 2.57 to 3.67 Å (×2). The Na and the H are 4.39 Å apart."}, {"method": "r²SCAN+rVV10, roughly, in the small cell", "above_the_lowest_eV": 0.21, "net_spin_μB": 0, "structure": "One Na lies 0.69 Å along the normal from a site of Sn, with 5 S at 2.62, 2.67, 2.76, 2.93 and 3.04 Å and 2 Sn at 3.52 and 3.60 Å. From it, that site's other neighbours are 1 S at 3.43 Å. One H lies 1.60 Å along the normal and 0.98 Å sideways from a site of Sn, with 1 S at 1.36 Å. Of the host's atoms, these have drawn together: S–S from 3.66 to 2.12 Å. Of the host's atoms, these have drawn apart: S–Sn from 2.57 to 3.61 Å. The sheet bends by 0.2 Å across the cell. The Na and the H are 2.54 Å apart."}], "the_same_neutral_atoms_as_another_defect": {"lower_by_eV": {"HSE06": 0.07, "r²SCAN+rVV10": 0.12}, "method": "HSE06", "net_spin_μB": 0, "structure": "One Na lies 1.46 Å beyond the sheet's outer plane of atoms, in line with a site of Sn along the normal, with 3 S at 2.66 (×2) and 2.84 Å. One H lies 1.16 Å along the normal and 1.04 Å sideways from a site of Sn, with 1 S at 1.35 Å. From it, that site's other neighbours are 5 S at 2.54, 2.92, 3.19, 3.44 and 3.75 Å. Of the host's atoms, these have drawn together: S–S from 3.59 to 2.12 Å. The sheet bends by 0.3 Å across the cell. The Na and the H are 4.13 Å apart."}, "run_times": ["r²SCAN+rVV10 single point in our DFT code (36 atoms): 12 s on 4 vCPUs (AMD EPYC).", "r²SCAN+rVV10 rough relaxations of the search, up to eight in turn, in our DFT code, 17 runs (37 atoms): 45 to 3,055 s each on 4 vCPUs (AMD EPYC 9755).", "relaxations with a learned potential, and not DFT (37 atoms): 9 s on one shared H100.", "r²SCAN+rVV10 single point in our DFT code, 7 runs (108 to 109 atoms): 35 to 214 s each on 16 vCPUs (AMD EPYC, AMD EPYC 9755).", "r²SCAN+rVV10 relaxation in our DFT code, 13 runs (109 atoms): 209 to 538 s each on 16 vCPUs (AMD EPYC 9755).", "HSE06 single point in our DFT code (108 atoms): 15 s on one H200.", "HSE06 relaxation in our DFT code, 22 runs (109 atoms): 13 to 48 s each on one H100.", "r²SCAN+rVV10 search for a lower electronic state in our DFT code, 10 runs (109 atoms): 195 to 531 s each on 16 vCPUs (AMD EPYC 9755, Intel Xeon 6975P-C).", "HSE06 search for a lower electronic state in our DFT code, 10 runs (109 atoms): 34 to 48 s each on one H100.", "screened hybrid single point in our DFT code (108 atoms): 28 s on one H200.", "screened hybrid single point with a search for a lower electronic state in our DFT code, 5 runs (109 atoms): 47 to 125 s each on one H100.", "rev-vdW-DF2 single point in our DFT code (108 atoms): 37 s on 16 vCPUs (AMD EPYC).", "rev-vdW-DF2 relaxation with a search for a lower electronic state in our DFT code, 5 runs (109 atoms): 194 to 1,370 s each on 16 vCPUs (AMD EPYC 9755).", "r²SCAN+rVV10 spin–orbit single point in our DFT code (108 atoms): 14 s on one H200.", "r²SCAN+rVV10 spin–orbit single point with a search for a lower electronic state in our DFT code, 5 runs (109 atoms): 13 to 40 s each on one H100."]}